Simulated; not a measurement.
{"formula": "Ta5Pt3", "space_group": "Cmmm", "property": "optical response and colour of a metal", "method": {"name": "r²SCAN", "program": "dft", "known_error": "In our tests on 21 metals, its reflectance near 633 nm missed the measured one by 4 percentage points in the median, but by 19 to 28 in copper, TiN and AuAl₂, and in an earlier test by 38 in VN."}, "notes": ["The spectrum is that of independent particles, without local fields or spin–orbit coupling. The free electrons' damping isn't calculated, but taken as 0.1 eV. The transitions between bands are smeared by 0.1 eV, and their lifetimes, which would smooth peaks and dips, are left out.", "A reflectance is a flat surface's at normal incidence, and the colour is that of its mirror reflection in daylight. They and ε are means over polarisations. The film is free-standing and has that mean ε, and the sunlight is AM1.5G. The sphere is far smaller than the wavelength, and a value for a range is a mean over photon energy.", "The lowest plasmon is taken as the first energy at which ε₁ rises through zero with an ε₂ under 2, or under 5 if that zero is sharp. The strongest peak of energy loss can lie far higher. Over 8 eV ε₁ often grazes zero, so the plasmon can be many eV wide, and another zero could have counted. Its energy hasn't been tested against measurement."], "values": {"unscreened_plasma_energy_of_free_electrons_eV": 4.19, "least_unscreened_plasma_energy_over_polarisations_eV": 3.3, "polarisation_of_plasmon_and_onset": "along c", "lowest_plasmon_eV": 14.28, "interband_onset_eV": null, "reflectance_percent": {"450 nm": 52, "550 nm": 60, "633 nm": 61, "650 nm": 62}, "permittivity_at_633_nm": {"ε1": -6.4, "ε2": 24}, "interband_ε2": {"0.5 eV": 97, "0.75 eV": 88, "1 eV": 65, "1.25 eV": 45, "1.5 eV": 35, "2 eV": 23, "3 eV": 14, "5 eV": 12}, "plasmonic_quality_−ε1/ε2_at_633_nm": 0.27, "colour_CIELAB": {"L*": 82, "a*": -2, "b*": 7, "C*": 7}, "sunlight_absorbed_by_an_opaque_piece_percent": 35, "daylight_through_a_10_nm_film_percent": 20, "width_of_hyperbolic_range_eV": 0.0, "absorption_of_a_small_sphere_in_water_um2_per_um3": {"400 to 700 nm": 15, "700 to 1350 nm": 3.5}, "mean_interband_ε2_from_800_to_2500_nm": 65}, "structure": {"cell": {"a": 7.716, "b": 8.424, "c": 4.121}, "sites": [["Ta", "2a", 0, 0, 0], ["Ta", "4e", 0.25, 0.25, 0], ["Ta", "4j", 0, 0.2706, 0.5], ["Pt", "2b", 0.5, 0, 0], ["Pt", "4h", 0.2429, 0, 0.5]], "relaxed_in": "r²SCAN", "starting_structure": "a calculated one from the Alexandria database"}, "ground_state": {"method": "r²SCAN", "program": "dft", "energy_above_hull_meV_per_atom": 80, "magnetic_order": "none"}, "notes_on_the_results": {"notes": ["The free electrons' plasma energy is 4.19 eV (4.5 along a, 3.3 along b and 4.6 along c). The plasmon is given for light polarised along c, where the crystal conducts best. That polarisation's ε₁ first rises through zero at 0.59 eV, but with an ε₂ of 109 that is too damped to count as a plasmon. The lowest zero that is sharp, or has little loss, is the plasmon at 14.28 eV.", "For light polarised along c, the ε₂ of the transitions between bands is already over 1 at 0.3 eV, the lowest energy that is looked at, so no onset is given. A clear window, in which it stays under 1 just above the plasmon, is looked for only where the plasmon lies under 5 eV.", "At 633 nm, by axis, ε is −9.1 + 30i along a, −2.3 + 19i along b and −7.7 + 23i along c. Depending on the polarisation, it reflects 66% along a, 55% along b and 63% along c, a contrast of 11 points.", "The absorption of a small sphere of it in water has no strong, clear peak between 0.5 and 5 eV, but rises to 42 μm² per μm³ by 5 eV. The sphere's plasmon needs ε₁ near −3.5 and a small ε₂.", "From 3.74 eV to 5.68 eV, ε₁ is negative for one polarisation and positive for another, and that is the widest of several such stretches. But to count as hyperbolic it has to be larger in size than ε₂ in both, and no such range is 0.05 eV wide. Within that stretch it comes nearest at 4.56 eV, where ε is −3.2 + 10i along a, 3.0 + 11i along b and −1.8 + 13i along c."]}, "run_times": {"this_property": ["r²SCAN single point with independent-particle optics (8 atoms, 448 k-points, 112-point k-mesh for the optics, 142 bands, k·p interpolation between the k-points): 86 s on 4 vCPUs (AMD EPYC)."]}}